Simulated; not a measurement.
{"material": "amorphous Y₇₀Al₁₁Zr₁₀Hf₉ oxide", "nominal_atomic_percent": {"Al": 4.24, "Hf": 3.47, "O": 61.46, "Y": 26.97, "Zr": 3.85}, "how_its_cells_were_made": "The learned potential PET-MAD-S 1.6 cooled 6 melts of about 101 atoms (starting temperature 3400 to 4300 K) at 75 to 94 K/ps, with its pressure corrected to DFT's, to 45% of their starting temperature, and then to 300 K in a few ps. VASP, in r²SCAN+rVV10 without spin, then relaxed each glass's atoms and volume at 0 K. Springs kept the hot anions from pairing. So fast a quench leaves more disorder than a real glass has, and the composition may really crystallise or unmix.", "cell": "Number 2 of 6. One cell's values scatter about the glass's.", "atoms_in_the_cell": {"Al": 4, "Hf": 4, "O": 64, "Y": 28, "Zr": 4}, "structure": {"method": "A learned potential's quench, last relaxed in r²SCAN+rVV10 by our DFT code.", "cubic_cell_side_angstrom": 11.238, "positions_angstrom": {"Al": [[8.46, 2.93, 6.53], [6.45, 8.12, 11.06], [7.8, 0.02, 6.14], [10.11, 5.7, 3.78]], "Hf": [[8.35, 2.26, 9.77], [3.06, 0.25, 9.95], [3.63, 4.63, 5.32], [6.68, 9.69, 2.98]], "O": [[8.06, 2.35, 2.63], [6.44, 5.79, 8.04], [9.22, 6.47, 9.22], [4.44, 9.99, 10.22], [7.89, 10.93, 1.85], [2.69, 7.18, 9.07], [8.34, 5.59, 3.98], [0.22, 3.96, 0.7], [0.7, 1.1, 6.04], [8.48, 10.51, 7.54], [5.34, 5.59, 4.66], [8.21, 8.32, 3.1], [5.16, 2.92, 1.99], [10.32, 9.75, 9.55], [1.77, 1.86, 10.57], [7.33, 9.19, 9.99], [9.86, 1.61, 0.23], [3.68, 3.45, 7.04], [1.68, 10.94, 8.46], [5.29, 0.02, 2.65], [3.42, 0.52, 5.34], [1.19, 2.92, 8.03], [4.91, 2.99, 4.73], [7.87, 7.08, 0.16], [8.58, 7.47, 6.51], [3.61, 6.17, 6.71], [0.82, 7.39, 11.15], [5.58, 9.04, 7.48], [8.81, 1.42, 5.69], [1.21, 5.12, 6.44], [10.38, 10.45, 5.2], [5.85, 8.73, 1.35], [10.66, 10.3, 1.66], [2.4, 2.51, 1.86], [10.42, 6.73, 2.32], [6.86, 3.23, 10.77], [9.75, 4.04, 6.62], [5.22, 8.68, 4.02], [3.35, 5.07, 1.51], [6.21, 5.79, 2.17], [4.29, 1.16, 0.19], [2.67, 9.17, 5.91], [8.86, 4.84, 1.3], [7.15, 3.75, 5.73], [0.7, 8.59, 4.02], [5.33, 6.93, 10.42], [10.91, 1.68, 2.85], [0.08, 8.05, 7.49], [6.14, 0.36, 6.57], [2.64, 5.97, 4.03], [7.52, 2.49, 7.97], [10.13, 1.64, 8.79], [4.3, 0.97, 8.46], [7.65, 10.38, 4.64], [2.25, 3.28, 4.46], [9.4, 3.94, 10.03], [3.49, 4.45, 10.18], [1.94, 10.3, 0.02], [0.45, 5.05, 9.34], [10.78, 4.13, 3.55], [7.43, 0.57, 10.41], [3.01, 8.01, 1.64], [2.32, 11.01, 2.71], [10.71, 6.53, 5.16]], "Y": [[6.09, 10.73, 8.84], [9.67, 8.47, 4.84], [9.31, 0.42, 3.51], [1.6, 4.39, 2.64], [10.66, 11.21, 7.52], [2.42, 4.88, 8.27], [4.45, 6.84, 2.97], [3.09, 6.55, 11.12], [7.11, 5.95, 5.97], [0.94, 0.78, 1.25], [6.54, 3.92, 3.47], [1.12, 8.79, 9.32], [6.47, 1.38, 1.1], [10.49, 5.94, 7.44], [9.15, 10.58, 0.02], [3.75, 1.62, 3.44], [1.42, 10.56, 4.72], [5.58, 2.44, 6.81], [1.63, 7.27, 5.63], [0.31, 3.24, 5.61], [3.88, 10.01, 1.28], [0.73, 8.51, 1.85], [8.8, 8.49, 8.47], [10.44, 5.84, 11.06], [4.67, 9.94, 5.72], [2.54, 1.44, 7.14], [7.3, 5.31, 10.01], [4.75, 7.26, 8.26]], "Zr": [[9.81, 3.1, 1.74], [8.02, 6.56, 2.09], [3.72, 3.18, 0.48], [0.16, 3.01, 9.75]]}}, "density": {"method": "The volume that VASP's r²SCAN+rVV10 gave after the learned potential's quench.", "known_error": "It was 4% from the measured density (root mean square) in 45 oxide glasses and dense films.", "g_per_cm3": 5.5}, "thermal_conductivity": {"method": "Calculated by the harmonic theory of Allen and Feldman, in r²SCAN+rVV10 without spin, by our plane-wave PAW DFT code. That relaxed the cell's atoms again at its volume, to 0.003 eV/Å, and found its force constants by perturbation theory, at 500 eV and Γ. They were interpolated to 4×4×4 wavevectors, with the long-ranged forces of the Born charges. A mode's diffusivity sums its couplings to the others by the heat flux, and we gave that sum's delta function a Gaussian's standard deviation of 1 meV, which is four spacings of the lower half of the modes. The modes have Bose–Einstein statistics, and the structure is frozen at every temperature. Anharmonicity, the long free paths of sound waves, any electrons' heat and a film's interfaces are left out.", "known_error": "It usually reads low, and it failed its check on films. For about 55 bulk oxide glasses at room temperature, it gave a median 0.8 of the measured value, and 0.65 to 1.1 for eight in ten. About a quarter of those were measured as diffusivities, which we multiplied by our own heat capacities. For 19 oxide and nitride films the median was 0.8 too, but that range was 0.5 to 1.6, and it predicted the changes between one laboratory's films no better than assuming none. In–Zn and In–Ga–Zn oxides read 0.45 to 0.75, and no oxide of Hf or Zr could be checked. Other temperatures are nearly unchecked, and the cold values can be much lower still, as Si₃N₄'s was at 100 K.", "at_300_k_w_per_m_k": 0.903, "along_x_y_and_z_at_300_k_w_per_m_k": [0.904, 0.902, 0.902], "by_temperature_w_per_m_k": {"100 K": 0.477, "150 K": 0.654, "200 K": 0.771, "250 K": 0.85, "300 K": 0.903, "400 K": 0.966, "500 K": 1.0, "600 K": 1.02}}, "dielectric_response": {"method": "Perturbation theory in r²SCAN+rVV10 by our DFT code, on a shifted 2×2×2 mesh, with the ions' part from the harmonic modes at Γ. One soft mode can dominate that part in a cell.", "known_error": "These weren't themselves checked against measurements. In 356 oxide cells both constants were a median 2% above those of a method in VASP, whose static constant erred by about 25% against measured oxides. That one was 1.6 to 1.8 times too high for five of nine films with much La or Zr, and only 0.4 to 0.6 of the four highest measured constants, those of Nb₂O₅, SrTa₂O₆, LaLuO₃ and a bismuth borate.", "electronic_dielectric_constant": 3.94, "static_dielectric_constant": 18.3, "mean_born_charges_e": {"Al": 2.75, "Hf": 4.69, "O": -2.4, "Y": 3.74, "Zr": 4.82}}, "run_times": ["r²SCAN+rVV10 relaxation, perturbation theory with a field and Allen–Feldman sums in our DFT code (104 atoms): 657 s on 16 vCPUs (AMD EPYC)."]}